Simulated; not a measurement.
{"formula": "Ti4Ta4Mo3", "space_group": "C2/m", "property": "plasma frequency and Fermi velocity", "method": {"name": "r²SCAN", "program": "The DFT code and BoltzTraP2 26.3.1", "known_error": "In our tests on 28 metals, its plasma frequencies missed the measured ones by 13% in the median and were mostly too high, most of all in the magnets Fe and FeSn, at 1.7 and 2.6 times the measured."}, "notes": ["BoltzTraP2 interpolated the bands from 6401 irreducible k-points. The sums over the Fermi surface are at 300 K, without spin–orbit coupling. The plasma frequency is Drude's, unscreened. All electrons are taken to have one mean free path λ, which isn't calculated. Correlations that make electrons heavier are left out."], "values": {"plasma_frequency_eV": 3.45, "rms_fermi_velocity_1e5_m_per_s": 2.8, "resistivity_times_mean_free_path_1e-16_ohm_m2": 12.7, "lowest_plasma_frequency_eV": 2.54, "highest_plasma_frequency_eV": 4.22, "resistivity_times_mean_free_path_along_best_axis_1e-16_ohm_m2": 8.59, "resistivity_times_mean_free_path_along_worst_axis_1e-16_ohm_m2": 21.8}, "structure": {"cell": {"a": 28.868, "b": 4.523, "c": 2.86, "beta": 95.34}, "sites": [["Ti", "4i", 0.091, 0, 0.7942], ["Ti", "4i", 0.275, 0, 0.0564], ["Ta", "4i", 0.1811, 0, 0.4527], ["Ta", "4i", 0.4541, 0, 0.6609], ["Mo", "2a", 0, 0, 0], ["Mo", "4i", 0.3645, 0, 0.8672]], "relaxed_in": "r²SCAN", "starting_structure": "a calculated one from the Alexandria database"}, "ground_state": {"method": "r²SCAN", "program": "dft", "energy_above_hull_meV_per_atom": 56, "magnetic_order": "none"}, "notes_on_the_results": {"notes": ["The plasma frequency is 4.22 eV at 2° from c, 3.39 along b and 2.54 at 2° from the normal to the bc plane, with a root mean square of 3.45. On their own k-mesh, these sums have 0.99 states per eV and atom at the Fermi level.", "The resistivity times λ is 8.59 × 10⁻¹⁶ Ω m² at 3° from the normal to the ab plane, 13.4 along b and 21.8 at 3° from a, with a harmonic mean of 12.7."]}, "run_times": {"this_property": ["r²SCAN single point with band energies, 14 runs (11 atoms, 240 k-points): from 17 s (bands at 127 k-points) to 40 s (bands at 1,280 k-points) on 16 vCPUs (AMD EPYC), summing to 7.4 min.", "BoltzTraP2, band interpolation and Boltzmann transport, 4 runs (11 atoms, 12 bands): from 4 s (314 irreducible k-points) to 29 s (2,344 irreducible k-points) on 4 vCPUs (AMD EPYC), summing to 45 s.", "BoltzTraP2, band interpolation and Boltzmann transport (11 atoms, 12 bands, 6,401 irreducible k-points): 1.9 min on 32 vCPUs (AMD EPYC).", "Together these used 3.0 vCPU-hours."]}}